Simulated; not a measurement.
{"formula": "NaLa3GeS7", "space_group": "P6_3", "property": "refractive index and optical absorption", "method": {"name": "r²SCAN by independent particles, moved to HSE06's gap, without excitons, local fields, phonons or spin–orbit coupling", "program": "dft", "known_error": "In our tests on 54 crystals with direct gaps over 1.2 eV, it missed the refractive index measured below the gap by 3% on average, while Abbe numbers were about a quarter too high, and absorption near the edge was often only half the measured."}, "notes": ["r²SCAN misplaces the f levels of La, so the transitions from or to them are unreliable.", "The onsets share the error of HSE06's gap. In our tests on 150 semiconductors to which it gave 1 to 4 eV, HSE06 missed the measured gap by 0.3 eV on average, and was up to about 1 eV too narrow in ionic ones.", "The remaining notes are on the crystal's structure and ground state.", "The gap in r²SCAN is typically 20 to 30% too narrow, by our tests."], "values": {"refractive_index_at_long_wavelengths": 2.47, "electronic_permittivity": 6.09, "refractive_index_at_589_nm": 2.61, "refractive_index_at_589_nm_by_polarisation": {"across c": 2.6, "along c": 2.62}, "birefringence_at_long_wavelengths": 0.016, "birefringence_at_589_nm": 0.019, "abbe_number": 13, "onset_of_direct_absorption_at_1_per_μm_eV": 3.39, "onset_above_band_gap_eV": 0.45, "onset_of_direct_absorption_at_10_per_μm_eV": 3.59, "direct_absorption_at_589_nm_per_μm": 0, "efficiency_of_an_ideal_solar_cell_0.5_μm_thick_by_direct_absorption_percent": 2.0}, "structure": {"cell": {"a": 10.472, "c": 5.888}, "sites": [["Na", "2a", 0, 0, 0], ["La", "6c", 0.1247, 0.3599, 0.2655], ["Ge", "2b", "1/3", "2/3", 0.8506], ["S", "2b", "1/3", "2/3", 0.4795], ["S", "6c", 0.0878, 0.2546, 0.7486], ["S", "6c", 0.1109, 0.5897, 0.0003]], "relaxed_in": "r²SCAN", "starting_structure": "a guess, made by putting other elements into another crystal's structure, and relaxing or resizing it with learned potentials"}, "ground_state": {"method": "r²SCAN", "program": "dft", "energy_above_hull_meV_per_atom": 0, "magnetic_order": "none"}, "notes_on_the_results": {"notes": ["Every transition is moved up by 0.55 eV, which makes the least direct gap 3.17 eV, as in HSE06. The band gap in HSE06 is 2.95 eV, and without phonons nothing is absorbed between the two.", "The transition across r²SCAN's least direct gap, at M, is forbidden or nearly so: its Kane energy 2|p|²/m is under 0.01 eV. The first transition at that point whose mean Kane energy is 1 eV or more lies 1.07 eV higher.", "The polarisations' onsets lie close together: their spread, from where one reaches 1 per μm to where all do, is 0.07 eV.", "Up to 10 eV, the mean ε₂, smoothed by 0.1 eV, has a peak of 9.8 at 6.6 eV.", "Sunlight (AM1.5G) offers 2.2 mA/cm² above the band gap of 2.95 eV, of which a film 500 nm thick on a mirror, with no reflection at its front, absorbs 0.8 by direct transitions. With only the radiative loss of a perfect absorber with that gap, a film's efficiency would be 2.0%."]}, "run_times": {"this_property": ["HSE06 single point with band energies (24 atoms, 36 k-points, bands at 3 k-points): 66 s on 32 vCPUs (Intel Xeon).", "r²SCAN single point with independent-particle optics (24 atoms, 45 k-points, 274 bands, k·p interpolation between the k-points): 4.7 min on 4 vCPUs (Intel Xeon).", "r²SCAN single point with independent-particle optics (24 atoms, 45 k-points, 1 k-point for the optics, 119 empty bands): 66 s on 4 vCPUs (Intel Xeon).", "Together these used 58 vCPU-minutes."]}}